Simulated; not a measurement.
{"formula": "TcSbO2F8", "space_group": "P2_1/c", "property": "surface energy and band edges", "of": {"face": "(1 0 -1)", "termination": "2 F, with F at 0.10 Å beneath it as cut"}, "method": {"name": "r²SCAN+rVV10 on a slab, with HSE06 for the band edges that are marked so", "program": "dft", "known_error": "In our tests on ten faces, ionisation energies were on average 0.4 eV off in HSE06 and 0.8 in r²SCAN, and up to 1.1 and 1.7 too low (MgO), and seven faces' affinities 0.3 and 0.4 eV off on average, and up to 0.9 and 1.2; the surface energy is untested."}, "notes": ["The band edges are the crystal's own, and leave out the face's states in the gap.", "Layers, chains or molecules can stay where the learned potential left them, with forces under the limit, so the outer atoms' moves are unsure.", "The cut breaks 6.3 Tc–F (1.82 to 2.23 Å) bonds per nm², for the two new faces together.", "The slab is bare and stoichiometric. A learned potential (PET-OMat) chose its cut and starting positions, from which r²SCAN+rVV10 relaxed it, with its middle held. A reconstruction may have been missed.", "The values leave out spin–orbit coupling.", "The remaining notes are on the crystal's structure and ground state.", "The gap of a halide in r²SCAN+rVV10 is typically 25 to 35% too narrow, by our tests."], "caution": "Some of these results are doubtful; see the notes after them.", "structure": {"cell": {"a": 7.082, "b": 10.261, "c": 11.381, "beta": 126.04}, "sites": [["Tc", "4e", 0.0022, 0.1725, 0.155], ["Sb", "4e", 0.402, 0.0177, 0.6824], ["O", "4e", 0.053, 0.5259, 0.3144], ["O", "4e", 0.2548, 0.7437, 0.4439], ["F", "4e", 0.0435, 0.1348, 0.0151], ["F", "4e", 0.1296, 0.2507, 0.3292], ["F", "4e", 0.1756, 0.1497, 0.6462], ["F", "4e", 0.1885, 0.6126, 0.1451], ["F", "4e", 0.2825, 0.0186, 0.4859], ["F", "4e", 0.3783, 0.1189, 0.2828], ["F", "4e", 0.3807, 0.6461, 0.7781], ["F", "4e", 0.4765, 0.5148, 0.6203]], "relaxed_in": "r²SCAN+rVV10", "starting_structure": "a measured one from the Crystallography Open Database", "slab": {"atoms": 144, "thickness_A": 21.2, "surface_cell": {"a": 9.21, "b": 10.26, "gamma": 90.0}}}, "values": {"surface_energy_J_per_m2": 0.22, "ionisation_energy_eV": 10.51, "electron_affinity_eV": 6.79, "ionisation_energy_hse06_eV": 11.52, "electron_affinity_hse06_eV": 6.51, "gap_at_face_eV": 3.06, "filled_surface_states_above_valence_top_eV": 0.11, "empty_surface_states_below_conduction_bottom_eV": 0.55, "tensile_surface_stress_averaged_over_directions_N_per_m": 0.1, "outer_atoms_move_out_from_slab_middle_A": {"F": {"least": 0.09, "greatest": 0.33}}}, "ground_state": {"method": "r²SCAN+rVV10", "program": "dft", "energy_above_hull_meV_per_atom": 0, "magnetic_order": "none"}, "notes_on_the_results": {"notes": ["Relaxing forms new Tc–F bonds of 1.83 Å in place of severed ones.", "It moves F atoms by up to 2.5 Å, so the values are of a face that has rearranged, and may no longer end as it was cut.", "Another cut of this face gives 0.22 J/m².", "The remaining notes are on the crystal's structure and ground state.", "Its volume ends 7% smaller than in the measured structure from which it began. The calculation leaves out thermal and zero-point expansion."]}, "run_times": {"this_property": ["The learned potential PET-OMat, first guess at the structure, which DFT may not use (48 atoms): 15 s on 4 vCPUs (AMD EPYC).", "The learned potential PET-OMat, screening and relaxations of candidate slabs, 4 runs: from 3.7 min (at most 128 atoms, 1 face) to 24 min (at most 200 atoms, 8 faces) on 16 vCPUs, summing to 41 min.", "r²SCAN+rVV10 relaxation in a fixed cell, 10 runs (cell with vacuum): from 81 s (96 atoms, 6 k-points, 7 steps) to 3.6 min (144 atoms, 6 k-points, 8 steps) on 16 vCPUs (Intel Xeon), summing to 24 min.", "r²SCAN+rVV10 single point, 18 runs: from 11 s (48 atoms, 18 k-points) to 2.5 min (144 atoms, 9 k-points, cell with vacuum) on 16 vCPUs, summing to 16 min.", "r²SCAN+rVV10 single point with band energies, 7 runs: from 14 s (48 atoms, 12 k-points, bands at 1 k-point) to 5.5 min (144 atoms, 9 k-points, bands at 17 k-points, cell with vacuum) on 16 vCPUs (Intel Xeon), summing to 21 min.", "HSE06 single point with band energies (48 atoms, 12 k-points, bands at 1 k-point): 42 s on 32 vCPUs (Intel Xeon).", "HSE06 single point, 5 runs (96 atoms, 4 k-points, cell with vacuum): 1.8 to 3.7 min each on 16 vCPUs, summing to 12 min.", "Together these used 31 vCPU-hours.", "These runs were for 5 cuts of its faces together."]}}